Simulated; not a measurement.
{"material": "Rh₃Te₂ on ZnO(0001)", "family": "contacts to zinc oxide and gallium oxide", "design": {"semiconductor": "ZnO", "face": "(0001)", "contact": "Rh3Te2"}, "name": "Rh₃Te₂ on ZnO(0001)", "semiconductor": "ZnO", "semiconductor_face": "(0001)", "contact": "Rh3Te2", "contact_structure": "relaxed from COD 2310516", "contact_space_group": "Cmcm", "spin": "none, so any magnetic order is left out", "terminating_element": null, "segregated_element": null, "method": "Periodic cells of alternating semiconductor and contact, each with two interfaces and its own orientation of the contact, which takes the strain. The learned potential PET-MAD chose each cell's endings and arrangement. Our DFT code then relaxed all but the semiconductor's middle in r²SCAN (PAW, 480 eV). A barrier joins r²SCAN's Fermi level to the bulk's HSE06 band edges through the electrostatic potential in that middle, with spin–orbit coupling in the valence edge. It is the named face's, and the interface energy is the mean of that face's and the opposite one's. The interface energy is against the bulk semiconductor and the strained contact, whose strain energy is the learned potential's, at the chemical potentials given, which are in the middle of any range that is left free, and against the pure element for any added atoms. That with no reservoir has each cell at the potentials that favour it least, of those that the two crystals allow. A relaxation has settled once its forces are under 0.12 eV/Å and the next step promises under 0.03 eV, or once they are under 0.35 eV/Å and two steps have gained under 0.03 eV.", "check_against_measurements": {"summary": "This method failed its comparison with measurements on such contacts. Against published electron barriers of 28 contacts on ZnO and β-Ga₂O₃, it was 0.57 eV off (root mean square), and 0.28 eV too low on average. The difference between two contacts was 0.75 eV off, which is worse than the 0.25 eV of predicting none, as it makes barriers vary with the metal far more than measured ones do. Compounds and interface energies are unchecked. That comparison came before the search was made to favour stoichiometric faces, and a rerun of most of its cases was still worse than predicting none. The calculated gaps of ZnO and β-Ga₂O₃ are only 2.50 and 4.19 eV, against a measured 3.35 (as quoted in Allen's thesis, University of Canterbury, 2008) and 4.88 (as quoted by Mock et al., Physical Review B 96, 245205, 2017), so hole barriers are probably too low. So these values are this method's, and aren't known to be a real contact's.", "properties": {}}, "notes": ["on this polar face the barrier is rough, as the potential's slope in the semiconductor's middle is followed in a straight line to the face", "every interface is clean and at 0 K; the search lets the outer 3 to 4 Å of each crystal mix, which for a reactive metal can take up most or all of the contact, as that may be only 11 Å thick", "the search is short and can miss the lowest arrangement, and the barriers have no image lowering or band bending", "the k-mesh is shifted to leave out the zone's centre, so states at a band's very edge aren't sampled; a negative barrier means that the Fermi level lies in the band, and its size is rough", "VASP supplied the band edges' small steps from the k-mesh to the true extrema, and the spin–orbit shift", "in choosing the cells, any more or less O than a stoichiometric face has was priced at whichever end of the semiconductor's range of chemical potentials favours it least", "the search could add or remove outer atoms, so the element that meets the contact needn't be the one that usually ends this face"], "caution": "Some of these results are doubtful; see the notes after them.", "electron_barrier_eV": -0.63, "hole_barrier_eV": 3.13, "hse06_band_gap_eV": 2.5, "interface_energy_J_per_m2": 1.17, "interface_energy_with_no_reservoir_J_per_m2": 1.36, "values_are": "means over the cells", "cells_without_a_result": 0, "barrier_standard_error_eV": 0.19, "barrier_standard_error_is": "from the 0.27 eV by which such a contact's cells usually scatter", "chemical_potentials_against_the_elements_eV": {"Zn": -1.64, "O": -1.64, "Rh": -0.23, "Te": -0.35}, "cells": [{"contact_face": "(001)", "contact_strains_percent": [3.3, 0.8], "area_angstrom2": 72.7, "formula": "O72Rh25Te21Zn72", "electron_barrier_eV": -0.62, "hole_barrier_eV": 3.12, "interface_energy_J_per_m2": 1.17, "rough_electron_barrier_at_the_opposite_face_eV": 0.79, "k_mesh": [4, 4, 1], "largest_force_eV_per_angstrom": 0.115, "relaxation_settled": true, "thickest_mixed_layer_angstrom": 0.0, "contact_atoms": 46, "contact_atoms_over_3.6_angstrom_from_the_semiconductors": 35, "structure_from_the_learned_potential": {"lattice_angstrom": [[-1.619, 8.415, 0.0], [-8.097, -2.805, 0.0], [3.058, 5.284, 36.854]], "species": ["Rh", "Te", "Te", "Rh", "Rh", "Te", "Rh", "Rh", "Te", "Te", "Te", "O", "O", "O", "O", "O", "O", "O", "Zn", "Zn", "O", "Zn", "Zn", "Zn", "Zn", "Zn", "Zn", "O", "O", "O", "O", "O", "O", "O", "O", "Zn", "Zn", "Zn", "Zn", "Zn", "Zn", "Zn", "Zn", "O", "O", "O", "O", "O", "O", "O", "O", "Zn", "Zn", "Zn", "Zn", "Zn", "Zn", "Zn", "Zn", "O", "O", "O", "O", "O", "O", "O", "O", "Zn", "Zn", "Zn", "Zn", "Zn", "Zn", "Zn", "Zn", "O", "O", "O", "O", "O", "O", "O", "O", "Zn", "Zn", "Zn", "Zn", "Zn", "Zn", "Zn", "Zn", "O", "O", "O", "O", "O", "O", "O", "O", "Zn", "Zn", "Zn", "Zn", "Zn", "Zn", "Zn", "Zn", "O", "O", "O", "O", "O", "O", "O", "O", "Zn", "Zn", "Zn", "Zn", "Zn", "Zn", "Zn", "Zn", "O", "O", "O", "O", "O", "O", "O", "O", "Zn", "Zn", "Zn", "Zn", "Zn", "Zn", "Zn", "Zn", "O", "O", "O", "O", "O", "Zn", "Zn", "O", "O", "Zn", "O", "Zn", "Zn", "Zn", "Zn", "Zn", "Te", "Te", "Te", "Rh", "Rh", "Te", "Rh", "Rh", "Te", "Te", "Rh", "Rh", "Rh", "Rh", "Te", "Te", "Te", "Rh", "Rh", "Rh", "Te", "Te", "Te", "Rh", "Rh", "Rh", "Rh", "Rh", "Rh", "Te", "Te", "Te", "Rh", "Rh", "Rh"], "cartesian_positions_angstrom": [[-5.852, 6.716, -14.327], [-9.291, 4.311, -14.369], [-6.195, 2.534, -14.355], [-2.3, 4.769, -14.329], [-7.666, 0.404, -14.291], [-2.913, 0.582, -14.201], [-0.408, 0.705, -12.953], [-4.053, 2.848, -12.934], [-4.197, 5.414, -12.775], [-6.202, -0.982, -12.756], [-1.503, 3.016, -12.552], [-0.069, 0.057, -10.863], [-4.781, 2.754, -10.851], [-6.412, -0.106, -10.8], [-8.11, 2.802, -10.753], [-3.232, 0.027, -10.71], [-6.476, 5.607, -10.617], [-1.544, 2.914, -10.471], [-6.488, 1.893, -10.302], [-8.112, 4.668, -10.283], [-3.345, 5.601, -10.746], [-3.267, 7.535, -10.177], [-3.268, 1.805, -10.064], [-4.692, -0.99, -10.042], [-4.983, 4.552, -10.041], [-8.019, -1.009, -9.992], [-1.606, 4.889, -10.03], [-6.46, 1.856, -8.258], [-8.128, 4.679, -8.209], [-3.227, 1.88, -8.099], [-8.082, -0.934, -8.071], [-3.228, 7.472, -8.172], [-4.848, -0.924, -8.074], [-4.87, 4.644, -8.092], [-1.641, 4.713, -8.086], [-3.276, 5.626, -7.486], [-6.525, 5.594, -7.539], [-8.057, 2.821, -7.573], [-3.209, -0.003, -7.499], [-6.454, 0.037, -7.5], [-1.62, 2.836, -7.502], [-1.614, 8.379, -7.497], [-4.879, 2.766, -7.495], [-6.476, 0.008, -5.527], [-8.086, 2.807, -5.574], [-3.233, 0.003, -5.522], [-4.865, 2.798, -5.525], [-6.485, 5.606, -5.544], [0.001, -0.003, -5.525], [-1.616, 2.813, -5.523], [-3.245, 5.614, -5.513], [-8.095, -0.935, -4.912], [-1.609, 4.687, -4.917], [-4.856, -0.941, -4.916], [-6.488, 1.872, -4.901], [-8.094, 4.666, -4.911], [-3.239, 7.482, -4.898], [-3.235, 1.874, -4.907], [-4.87, 4.673, -4.912], [-8.097, -0.935, -2.929], [-1.619, 4.675, -2.929], [-4.858, -0.935, -2.929], [-6.478, 1.87, -2.929], [-8.097, 4.675, -2.929], [-3.239, 7.48, -2.929], [-3.239, 1.87, -2.929], [-4.858, 4.675, -2.929], [-6.478, 0.0, -2.296], [-8.097, 2.805, -2.296], [-3.239, 0.0, -2.296], [-4.858, 2.805, -2.296], [-6.478, 5.61, -2.296], [0.0, 0.0, -2.296], [-1.619, 2.805, -2.296], [-3.239, 5.61, -2.296], [-6.478, 0.0, -0.316], [-8.097, 2.805, -0.316], [-3.239, 0.0, -0.316], [-4.858, 2.805, -0.316], [-6.478, 5.61, -0.316], [0.0, 0.0, -0.316], [-1.619, 2.805, -0.316], [-3.239, 5.61, -0.316], [-8.097, -0.935, 0.316], [-1.619, 4.675, 0.316], [-4.858, -0.935, 0.316], [-6.478, 1.87, 0.316], [-8.097, 4.675, 0.316], [-3.239, 7.48, 0.316], [-3.239, 1.87, 0.316], [-4.858, 4.675, 0.316], [-8.097, -0.935, 2.296], [-1.619, 4.675, 2.296], [-4.858, -0.935, 2.296], [-6.478, 1.87, 2.296], [-8.097, 4.675, 2.296], [-3.239, 7.48, 2.296], [-3.239, 1.87, 2.296], [-4.858, 4.675, 2.296], [-6.478, 0.0, 2.929], [-8.097, 2.805, 2.929], [-3.239, 0.0, 2.929], [-4.858, 2.805, 2.929], [-6.478, 5.61, 2.929], [0.0, 0.0, 2.929], [-1.619, 2.805, 2.929], [-3.239, 5.61, 2.929], [-6.474, 0.01, 4.94], [-8.092, 2.791, 4.921], [-3.239, -0.001, 4.914], [-4.869, 2.804, 4.932], [-6.471, 5.603, 4.922], [-0.004, 0.003, 4.925], [-1.624, 2.808, 4.925], [-3.244, 5.61, 4.932], [-8.101, -0.931, 5.508], [-1.619, 4.678, 5.514], [-4.849, -0.943, 5.502], [-6.481, 1.879, 5.552], [-8.097, 4.663, 5.485], [-3.247, 7.483, 5.516], [-3.245, 1.864, 5.499], [-4.858, 4.668, 5.531], [-8.104, 4.647, 7.476], [-3.245, 1.85, 7.496], [-4.829, -0.962, 7.505], [-1.619, 4.691, 7.519], [-3.258, 7.498, 7.522], [-4.854, 4.656, 7.551], [-8.098, -0.923, 7.523], [-6.484, 1.895, 7.588], [-6.441, -0.019, 8.024], [-3.236, 5.627, 8.07], [-9.699, 5.595, 8.048], [-4.813, 2.786, 8.132], [-6.513, 5.583, 8.09], [-1.654, 2.814, 8.078], [-3.255, 0.012, 8.151], [-8.133, 2.83, 8.167], [-9.684, 5.605, 10.044], [-1.66, 2.829, 10.055], [-6.549, 5.509, 10.073], [-6.378, -0.018, 10.059], [-3.268, 5.667, 10.101], [-8.09, -0.895, 10.409], [-6.473, 1.862, 10.409], [-3.266, 0.007, 10.165], [-4.796, 2.76, 10.199], [-4.876, 4.662, 10.493], [-8.131, 2.798, 10.217], [-3.217, 7.55, 10.557], [-4.825, -1.028, 10.747], [-1.674, 4.67, 10.774], [-8.171, 4.673, 11.069], [-3.166, 1.831, 11.065], [-8.077, -0.91, 13.022], [-2.829, 4.078, 13.149], [-6.36, 6.209, 13.205], [-8.728, 5.127, 13.534], [-2.503, 1.496, 13.545], [-3.086, 7.696, 14.709], [-0.906, 3.526, 14.888], [-6.227, -0.882, 14.916], [-7.889, 3.071, 14.871], [-4.721, 1.236, 14.88], [-4.434, 5.389, 14.845], [-8.927, 5.126, 16.381], [-5.699, 3.214, 16.25], [-2.416, 1.368, 16.387], [-6.273, 5.961, 16.71], [-3.0, 4.08, 16.684], [-7.96, -0.644, 16.901], [-5.16, 0.234, 17.271], [-3.604, 6.852, 17.231], [-8.527, 2.177, 17.265], [-1.368, 6.963, 18.72], [-6.237, 2.304, 18.677], [-2.988, 0.418, 18.718], [-6.476, -1.871, 18.716], [-4.816, 4.592, 18.619], [-1.685, 2.827, 18.757], [-5.311, 0.345, 20.119], [-3.57, 6.808, 20.124], [-8.438, 2.16, 20.154], [-6.251, 5.897, 20.473], [-3.07, 4.115, 20.655], [-7.885, -0.588, 20.647], [-8.888, 5.095, 21.107], [-5.717, 3.271, 21.081], [-2.428, 1.386, 21.108]]}, "structure_relaxed_in_r2scan": {"lattice_angstrom": [[-1.619, 8.415, 0.0], [-8.097, -2.805, 0.0], [3.059, 5.252, 36.8]], "species": ["Rh", "Te", "Te", "Rh", "Rh", "Te", "Rh", "Rh", "Te", "Te", "Te", "O", "O", "O", "O", "O", "O", "O", "Zn", "Zn", "O", "Zn", "Zn", "Zn", "Zn", "Zn", "Zn", "O", "O", "O", "O", "O", "O", "O", "O", "Zn", "Zn", "Zn", "Zn", "Zn", "Zn", "Zn", "Zn", "O", "O", "O", "O", "O", "O", "O", "O", "Zn", "Zn", "Zn", "Zn", "Zn", "Zn", "Zn", "Zn", "O", "O", "O", "O", "O", "O", "O", "O", "Zn", "Zn", "Zn", "Zn", "Zn", "Zn", "Zn", "Zn", "O", "O", "O", "O", "O", "O", "O", "O", "Zn", "Zn", "Zn", "Zn", "Zn", "Zn", "Zn", "Zn", "O", "O", "O", "O", "O", "O", "O", "O", "Zn", "Zn", "Zn", "Zn", "Zn", "Zn", "Zn", "Zn", "O", "O", "O", "O", "O", "O", "O", "O", "Zn", "Zn", "Zn", "Zn", "Zn", "Zn", "Zn", "Zn", "O", "O", "O", "O", "O", "O", "O", "O", "Zn", "Zn", "Zn", "Zn", "Zn", "Zn", "Zn", "Zn", "O", "O", "O", "O", "O", "Zn", "Zn", "O", "O", "Zn", "O", "Zn", "Zn", "Zn", "Zn", "Zn", "Te", "Te", "Te", "Rh", "Rh", "Te", "Rh", "Rh", "Te", "Te", "Rh", "Rh", "Rh", "Rh", "Te", "Te", "Te", "Rh", "Rh", "Rh", "Te", "Te", "Te", "Rh", "Rh", "Rh", "Rh", "Rh", "Rh", "Te", "Te", "Te", "Rh", "Rh", "Rh"], "cartesian_positions_angstrom": [[-5.867, 6.751, -14.34], [-9.316, 4.374, -14.375], [-6.157, 2.571, -14.359], [-2.336, 4.82, -14.354], [-7.641, 0.435, -14.298], [-2.931, 0.604, -14.174], [-0.429, 0.792, -12.974], [-3.99, 2.895, -12.966], [-4.218, 5.454, -12.772], [-6.198, -0.975, -12.76], [-1.482, 3.076, -12.56], [-0.064, 0.036, -10.837], [-4.797, 2.75, -10.835], [-6.395, -0.124, -10.827], [-8.113, 2.788, -10.728], [-3.23, 0.016, -10.685], [-6.474, 5.594, -10.616], [-1.542, 2.907, -10.502], [-6.484, 1.885, -10.306], [-8.118, 4.662, -10.28], [-3.367, 5.602, -10.752], [-3.261, 7.534, -10.16], [-3.271, 1.808, -10.078], [-4.687, -1.006, -10.025], [-4.982, 4.537, -10.022], [-8.02, -1.021, -10.004], [-1.628, 4.885, -10.033], [-6.463, 1.848, -8.253], [-8.124, 4.678, -8.199], [-3.224, 1.88, -8.104], [-8.082, -0.935, -8.081], [-3.23, 7.468, -8.154], [-4.85, -0.931, -8.063], [-4.87, 4.641, -8.075], [-1.646, 4.709, -8.089], [-3.275, 5.623, -7.477], [-6.524, 5.589, -7.528], [-8.058, 2.817, -7.579], [-3.21, 0.001, -7.501], [-6.458, 0.032, -7.497], [-1.617, 2.833, -7.503], [-1.612, 8.38, -7.499], [-4.878, 2.758, -7.498], [-6.477, 0.006, -5.522], [-8.087, 2.804, -5.574], [-3.233, 0.002, -5.52], [-4.864, 2.793, -5.524], [-6.485, 5.604, -5.534], [0.001, -0.005, -5.522], [-1.615, 2.811, -5.522], [-3.245, 5.61, -5.504], [-8.095, -0.937, -4.914], [-1.607, 4.686, -4.92], [-4.855, -0.94, -4.919], [-6.488, 1.872, -4.904], [-8.096, 4.663, -4.914], [-3.239, 7.482, -4.902], [-3.234, 1.874, -4.91], [-4.869, 4.669, -4.914], [-8.097, -0.935, -2.929], [-1.619, 4.675, -2.929], [-4.858, -0.935, -2.929], [-6.478, 1.87, -2.929], [-8.097, 4.675, -2.929], [-3.239, 7.48, -2.929], [-3.239, 1.87, -2.929], [-4.858, 4.675, -2.929], [-6.478, 0.0, -2.296], [-8.097, 2.805, -2.296], [-3.239, 0.0, -2.296], [-4.858, 2.805, -2.296], [-6.478, 5.61, -2.296], [0.0, 0.0, -2.296], [-1.619, 2.805, -2.296], [-3.239, 5.61, -2.296], [-6.478, 0.0, -0.316], [-8.097, 2.805, -0.316], [-3.239, 0.0, -0.316], [-4.858, 2.805, -0.316], [-6.478, 5.61, -0.316], [0.0, 0.0, -0.316], [-1.619, 2.805, -0.316], [-3.239, 5.61, -0.316], [-8.097, -0.935, 0.316], [-1.619, 4.675, 0.316], [-4.858, -0.935, 0.316], [-6.478, 1.87, 0.316], [-8.097, 4.675, 0.316], [-3.239, 7.48, 0.316], [-3.239, 1.87, 0.316], [-4.858, 4.675, 0.316], [-8.097, -0.935, 2.296], [-1.619, 4.675, 2.296], [-4.858, -0.935, 2.296], [-6.478, 1.87, 2.296], [-8.097, 4.675, 2.296], [-3.239, 7.48, 2.296], [-3.239, 1.87, 2.296], [-4.858, 4.675, 2.296], [-6.478, 0.0, 2.929], [-8.097, 2.805, 2.929], [-3.239, 0.0, 2.929], [-4.858, 2.805, 2.929], [-6.478, 5.61, 2.929], [0.0, 0.0, 2.929], [-1.619, 2.805, 2.929], [-3.239, 5.61, 2.929], [-6.468, 0.019, 4.935], [-8.086, 2.797, 4.916], [-3.232, 0.007, 4.906], [-4.864, 2.808, 4.923], [-6.467, 5.609, 4.914], [0.002, 0.011, 4.917], [-1.619, 2.815, 4.92], [-3.236, 5.62, 4.92], [-8.094, -0.922, 5.519], [-1.615, 4.688, 5.528], [-4.841, -0.935, 5.511], [-6.474, 1.888, 5.572], [-8.093, 4.671, 5.496], [-3.24, 7.491, 5.529], [-3.241, 1.872, 5.514], [-4.849, 4.675, 5.534], [-8.095, 4.664, 7.475], [-3.236, 1.867, 7.498], [-4.812, -0.947, 7.5], [-1.617, 4.711, 7.52], [-3.243, 7.517, 7.518], [-4.834, 4.671, 7.529], [-8.084, -0.905, 7.52], [-6.472, 1.913, 7.597], [-6.423, -0.008, 8.051], [-3.236, 5.65, 8.12], [-9.687, 5.615, 8.084], [-4.796, 2.819, 8.17], [-6.488, 5.59, 8.108], [-1.641, 2.832, 8.103], [-3.237, 0.027, 8.18], [-8.13, 2.848, 8.189], [-9.659, 5.646, 10.066], [-1.637, 2.854, 10.067], [-6.51, 5.526, 10.063], [-6.346, 0.005, 10.07], [-3.256, 5.713, 10.122], [-8.063, -0.855, 10.485], [-6.456, 1.891, 10.414], [-3.232, 0.037, 10.185], [-4.785, 2.799, 10.208], [-4.847, 4.701, 10.671], [-8.121, 2.818, 10.232], [-3.178, 7.586, 10.653], [-4.789, -1.01, 10.779], [-1.667, 4.699, 10.814], [-8.128, 4.714, 11.036], [-3.148, 1.862, 11.05], [-8.063, -0.877, 13.08], [-2.928, 4.052, 13.097], [-6.366, 6.131, 13.159], [-8.762, 5.13, 13.531], [-2.489, 1.507, 13.578], [-3.111, 7.667, 14.673], [-0.987, 3.549, 14.936], [-6.186, -0.919, 14.946], [-7.922, 3.068, 14.875], [-4.732, 1.228, 14.863], [-4.444, 5.381, 14.877], [-9.003, 5.114, 16.363], [-5.73, 3.177, 16.247], [-2.419, 1.352, 16.399], [-6.317, 5.939, 16.702], [-3.03, 4.036, 16.688], [-7.991, -0.685, 16.847], [-5.172, 0.206, 17.267], [-3.644, 6.811, 17.216], [-8.571, 2.111, 17.285], [-1.41, 6.916, 18.68], [-6.273, 2.249, 18.655], [-3.008, 0.358, 18.71], [-6.497, -1.882, 18.664], [-4.836, 4.579, 18.578], [-1.677, 2.806, 18.753], [-5.352, 0.282, 20.08], [-3.572, 6.727, 20.101], [-8.486, 2.098, 20.104], [-6.291, 5.848, 20.445], [-3.129, 4.081, 20.586], [-7.885, -0.64, 20.6], [-8.872, 5.08, 21.027], [-5.742, 3.277, 21.013], [-2.436, 1.373, 21.085]]}}, {"contact_face": "(001)", "contact_strains_percent": [5.1, -1.0], "area_angstrom2": 72.7, "formula": "O72Rh32Te27Zn72", "electron_barrier_eV": -0.65, "hole_barrier_eV": 3.14, "interface_energy_J_per_m2": 1.17, "rough_electron_barrier_at_the_opposite_face_eV": 0.99, "k_mesh": [4, 2, 1], "largest_force_eV_per_angstrom": 0.039, "relaxation_settled": true, "thickest_mixed_layer_angstrom": 0.0, "contact_atoms": 59, "contact_atoms_over_3.6_angstrom_from_the_semiconductors": 51, "structure_from_the_learned_potential": {"lattice_angstrom": [[-6.478, 0.0, 0.0], [3.239, -11.219, 0.0], [-0.459, 1.869, 40.563]], "species": ["Rh", "Te", "Te", "Rh", "Te", "Rh", "Rh", "Te", "Te", "Te", "O", "O", "O", "O", "O", "O", "O", "O", "Zn", "Zn", "Zn", "Zn", "Zn", "Zn", "Zn", "Zn", "O", "O", "O", "O", "O", "O", "O", "O", "Zn", "Zn", "Zn", "Zn", "Zn", "Zn", "Zn", "Zn", "O", "O", "O", "O", "O", "O", "O", "O", "Zn", "Zn", "Zn", "Zn", "Zn", "Zn", "Zn", "Zn", "O", "O", "O", "O", "O", "O", "O", "O", "Zn", "Zn", "Zn", "Zn", "Zn", "Zn", "Zn", "Zn", "O", "O", "O", "O", "O", "O", "O", "O", "Zn", "Zn", "Zn", "Zn", "Zn", "Zn", "Zn", "Zn", "O", "O", "O", "O", "O", "O", "O", "O", "Zn", "Zn", "Zn", "Zn", "Zn", "Zn", "Zn", "Zn", "O", "O", "O", "O", "O", "O", "O", "O", "Zn", "Zn", "Zn", "Zn", "Zn", "Zn", "Zn", "Zn", "O", "O", "O", "O", "O", "O", "O", "O", "Zn", "Zn", "Zn", "Zn", "Zn", "Zn", "Zn", "Zn", "O", "O", "O", "O", "O", "O", "Zn", "O", "Zn", "O", "Zn", "Zn", "Zn", "Zn", "Zn", "Zn", "Te", "Te", "Te", "Rh", "Te", "Rh", "Te", "Rh", "Te", "Rh", "Rh", "Rh", "Rh", "Te", "Te", "Te", "Rh", "Rh", "Rh", "Te", "Te", "Te", "Rh", "Rh", "Rh", "Rh", "Rh", "Rh", "Te", "Te", "Te", "Rh", "Rh", "Rh", "Rh", "Rh", "Rh", "Te", "Te", "Te", "Rh", "Rh", "Rh", "Te", "Te", "Te", "Rh", "Rh", "Rh"], "cartesian_positions_angstrom": [[-2.39, -7.706, -14.39], [-1.219, -3.147, -14.311], [0.036, -6.915, -14.309], [-4.714, -0.177, -14.215], [1.026, -10.607, -14.182], [-3.748, -3.906, -14.256], [1.857, -8.338, -12.899], [-5.064, -2.322, -12.776], [-3.467, -5.978, -12.784], [-2.359, -9.564, -12.616], [1.559, -8.387, -10.762], [-4.792, -2.736, -10.744], [-3.231, -5.633, -10.737], [-1.55, -2.777, -10.753], [0.006, -5.615, -10.728], [-3.231, 0.002, -10.682], [-3.204, -11.121, -10.653], [-1.734, -8.516, -10.76], [-1.6, -0.923, -10.261], [-0.014, -9.401, -10.16], [-3.105, -3.654, -10.155], [-0.045, -3.782, -10.178], [1.512, -6.551, -10.065], [-1.523, -6.596, -10.178], [-4.833, -0.785, -10.039], [-3.427, -9.351, -9.905], [-3.229, -3.755, -8.186], [1.626, -6.549, -8.112], [-0.013, -9.321, -8.155], [0.024, -3.74, -8.164], [-1.608, -0.925, -8.166], [-1.622, -6.565, -8.192], [-4.856, -0.939, -8.077], [-3.272, -9.332, -7.997], [-1.615, -8.407, -7.487], [-1.6, -2.786, -7.567], [0.031, -11.215, -7.545], [-0.017, -5.594, -7.536], [-0.018, -0.036, -7.481], [-3.221, -5.611, -7.531], [-4.844, -2.824, -7.523], [1.563, -8.396, -7.439], [-1.62, -8.407, -5.515], [-3.234, -5.607, -5.549], [-4.85, -2.813, -5.536], [1.606, -8.404, -5.482], [-0.006, -5.605, -5.551], [-1.617, -2.807, -5.564], [0.005, -11.216, -5.546], [0.0, -0.005, -5.502], [-3.242, -9.352, -4.908], [1.617, -6.522, -4.908], [-0.002, -3.734, -4.918], [-0.012, -9.363, -4.899], [-1.618, -6.537, -4.906], [-3.227, -3.738, -4.916], [-4.847, -0.941, -4.918], [-1.626, -0.945, -4.913], [-3.239, -9.35, -2.929], [1.619, -6.545, -2.929], [0.0, -3.74, -2.929], [0.0, -9.35, -2.929], [-1.619, -6.545, -2.929], [-3.239, -3.74, -2.929], [-4.858, -0.935, -2.929], [-1.619, -0.935, -2.929], [-1.619, -8.415, -2.296], [-3.239, -5.61, -2.296], [-4.858, -2.805, -2.296], [1.619, -8.415, -2.296], [0.0, -5.61, -2.296], [-1.619, -2.805, -2.296], [0.0, -11.219, -2.296], [0.0, 0.0, -2.296], [-1.619, -8.415, -0.316], [-3.239, -5.61, -0.316], [-4.858, -2.805, -0.316], [1.619, -8.415, -0.316], [0.0, -5.61, -0.316], [-1.619, -2.805, -0.316], [0.0, -11.219, -0.316], [0.0, 0.0, -0.316], [-3.239, -9.35, 0.316], [1.619, -6.545, 0.316], [0.0, -3.74, 0.316], [0.0, -9.35, 0.316], [-1.619, -6.545, 0.316], [-3.239, -3.74, 0.316], [-4.858, -0.935, 0.316], [-1.619, -0.935, 0.316], [-3.239, -9.35, 2.296], [1.619, -6.545, 2.296], [0.0, -3.74, 2.296], [0.0, -9.35, 2.296], [-1.619, -6.545, 2.296], [-3.239, -3.74, 2.296], [-4.858, -0.935, 2.296], [-1.619, -0.935, 2.296], [-1.619, -8.415, 2.929], [-3.239, -5.61, 2.929], [-4.858, -2.805, 2.929], [1.619, -8.415, 2.929], [0.0, -5.61, 2.929], [-1.619, -2.805, 2.929], [0.0, -11.219, 2.929], [0.0, 0.0, 2.929], [-1.626, -8.413, 4.914], [-3.246, -5.61, 4.931], [-4.856, -2.812, 4.929], [1.614, -8.4, 4.915], [0.002, -5.608, 4.926], [-1.611, -2.809, 4.928], [0.008, -11.236, 4.921], [-0.011, -0.008, 4.932], [-3.25, -9.346, 5.492], [1.613, -6.543, 5.538], [0.002, -3.745, 5.527], [-0.002, -9.358, 5.474], [-1.619, -6.545, 5.505], [-3.231, -3.739, 5.519], [-4.858, -0.939, 5.506], [-1.624, -0.951, 5.548], [-0.006, -9.367, 7.458], [-3.213, -3.734, 7.531], [-3.265, -9.33, 7.489], [-4.857, -0.929, 7.511], [-1.616, -6.549, 7.508], [1.603, -6.545, 7.559], [-1.628, -0.97, 7.578], [0.012, -3.751, 7.538], [-0.026, -5.61, 8.136], [-1.593, -2.849, 8.167], [-3.23, -5.611, 8.075], [-3.236, -11.194, 8.038], [-4.844, -2.804, 8.091], [-1.612, -8.435, 8.058], [-0.014, -11.196, 8.108], [1.577, -8.443, 8.104], [-3.224, -5.606, 10.089], [-1.598, -8.475, 10.018], [0.014, -11.196, 10.127], [-4.821, -2.76, 10.073], [-1.529, -2.856, 10.261], [-3.267, -11.159, 10.058], [0.142, -3.782, 10.881], [1.524, -8.443, 10.108], [1.618, -6.565, 10.494], [-0.049, -5.63, 10.184], [-1.615, -0.94, 10.442], [-1.653, -6.64, 10.687], [-4.879, -0.9, 10.633], [-3.274, -9.291, 10.664], [-3.209, -3.74, 10.798], [-0.05, -9.348, 11.026], [-2.815, -7.844, 12.955], [-5.133, -0.296, 13.19], [-4.507, -4.167, 13.039], [-0.579, -9.229, 13.527], [0.167, -7.006, 14.818], [-3.857, -6.153, 14.778], [1.2, -10.616, 14.814], [-4.952, -2.266, 14.877], [-0.988, -3.136, 14.839], [-2.863, -9.761, 14.936], [-0.418, -9.161, 16.37], [-2.563, -1.565, 16.206], [-1.441, -5.414, 16.165], [-5.041, -0.329, 16.742], [-3.919, -4.115, 16.602], [-2.85, -7.756, 16.702], [2.234, -10.356, 17.268], [0.056, -2.912, 17.213], [1.158, -6.652, 17.225], [0.604, -8.792, 18.697], [-1.581, -1.338, 18.62], [-0.486, -5.06, 18.602], [-1.986, -9.532, 18.703], [-4.106, -2.124, 18.611], [-3.024, -5.767, 18.618], [2.23, -10.373, 20.101], [0.072, -2.85, 20.067], [1.167, -6.57, 20.086], [-5.051, -0.366, 20.523], [-3.965, -4.08, 20.538], [-2.875, -7.798, 20.558], [-0.449, -9.081, 21.058], [-2.619, -1.615, 21.003], [-1.524, -5.35, 20.992], [-2.77, -9.84, 22.458], [-4.946, -2.317, 22.436], [-3.803, -6.087, 22.452], [1.183, -10.617, 22.491], [-0.967, -3.132, 22.454], [0.138, -6.882, 22.466], [-0.452, -9.042, 23.935], [-2.623, -1.594, 23.873], [-1.477, -5.325, 23.832], [-5.102, -0.333, 24.375], [-3.987, -4.044, 24.295], [-2.903, -7.886, 24.354], [2.15, -10.284, 24.93], [-0.014, -2.828, 24.885], [1.163, -6.616, 24.857]]}, "structure_relaxed_in_r2scan": {"lattice_angstrom": [[-6.478, 0.0, 0.0], [3.239, -11.219, 0.0], [-0.402, 1.864, 40.47]], "species": ["Rh", "Te", "Te", "Rh", "Te", "Rh", "Rh", "Te", "Te", "Te", "O", "O", "O", "O", "O", "O", "O", "O", "Zn", "Zn", "Zn", "Zn", "Zn", "Zn", "Zn", "Zn", "O", "O", "O", "O", "O", "O", "O", "O", "Zn", "Zn", "Zn", "Zn", "Zn", "Zn", "Zn", "Zn", "O", "O", "O", "O", "O", "O", "O", "O", "Zn", "Zn", "Zn", "Zn", "Zn", "Zn", "Zn", "Zn", "O", "O", "O", "O", "O", "O", "O", "O", "Zn", "Zn", "Zn", "Zn", "Zn", "Zn", "Zn", "Zn", "O", "O", "O", "O", "O", "O", "O", "O", "Zn", "Zn", "Zn", "Zn", "Zn", "Zn", "Zn", "Zn", "O", "O", "O", "O", "O", "O", "O", "O", "Zn", "Zn", "Zn", "Zn", "Zn", "Zn", "Zn", "Zn", "O", "O", "O", "O", "O", "O", "O", "O", "Zn", "Zn", "Zn", "Zn", "Zn", "Zn", "Zn", "Zn", "O", "O", "O", "O", "O", "O", "O", "O", "Zn", "Zn", "Zn", "Zn", "Zn", "Zn", "Zn", "Zn", "O", "O", "O", "O", "O", "O", "Zn", "O", "Zn", "O", "Zn", "Zn", "Zn", "Zn", "Zn", "Zn", "Te", "Te", "Te", "Rh", "Te", "Rh", "Te", "Rh", "Te", "Rh", "Rh", "Rh", "Rh", "Te", "Te", "Te", "Rh", "Rh", "Rh", "Te", "Te", "Te", "Rh", "Rh", "Rh", "Rh", "Rh", "Rh", "Te", "Te", "Te", "Rh", "Rh", "Rh", "Rh", "Rh", "Rh", "Te", "Te", "Te", "Rh", "Rh", "Rh", "Te", "Te", "Te", "Rh", "Rh", "Rh"], "cartesian_positions_angstrom": [[-2.388, -7.636, -14.361], [-1.251, -3.072, -14.378], [0.031, -6.886, -14.271], [-4.654, -0.202, -14.142], [1.04, -10.534, -14.152], [-3.797, -3.776, -14.258], [1.854, -8.271, -12.893], [-5.194, -2.319, -12.736], [-3.477, -5.896, -12.802], [-2.34, -9.512, -12.648], [1.568, -8.386, -10.722], [-4.802, -2.747, -10.737], [-3.223, -5.636, -10.769], [-1.549, -2.784, -10.71], [0.005, -5.621, -10.723], [-3.222, -0.011, -10.65], [-3.198, -11.128, -10.641], [-1.719, -8.553, -10.805], [-1.589, -0.925, -10.25], [0.006, -9.413, -10.153], [-3.119, -3.657, -10.158], [-0.044, -3.793, -10.15], [1.52, -6.548, -10.061], [-1.521, -6.62, -10.204], [-4.833, -0.791, -10.026], [-3.417, -9.361, -9.907], [-3.23, -3.762, -8.181], [1.628, -6.55, -8.104], [-0.014, -9.327, -8.142], [0.024, -3.751, -8.14], [-1.602, -0.93, -8.145], [-1.626, -6.577, -8.212], [-4.852, -0.946, -8.061], [-3.266, -9.337, -7.993], [-1.613, -8.41, -7.484], [-1.603, -2.792, -7.569], [0.035, -11.219, -7.543], [-0.022, -5.61, -7.54], [-0.011, -0.037, -7.477], [-3.215, -5.616, -7.533], [-4.84, -2.831, -7.516], [1.568, -8.401, -7.445], [-1.619, -8.408, -5.51], [-3.231, -5.611, -5.547], [-4.849, -2.818, -5.526], [1.607, -8.405, -5.481], [-0.007, -5.611, -5.549], [-1.617, -2.811, -5.558], [0.007, -11.218, -5.537], [0.003, -0.006, -5.493], [-3.242, -9.352, -4.912], [1.618, -6.524, -4.914], [-0.002, -3.738, -4.924], [-0.009, -9.363, -4.903], [-1.617, -6.539, -4.907], [-3.225, -3.741, -4.919], [-4.845, -0.942, -4.922], [-1.624, -0.948, -4.918], [-3.239, -9.35, -2.929], [1.619, -6.545, -2.929], [0.0, -3.74, -2.929], [0.0, -9.35, -2.929], [-1.619, -6.545, -2.929], [-3.239, -3.74, -2.929], [-4.858, -0.935, -2.929], [-1.619, -0.935, -2.929], [-1.619, -8.415, -2.296], [-3.239, -5.61, -2.296], [-4.858, -2.805, -2.296], [1.619, -8.415, -2.296], [0.0, -5.61, -2.296], [-1.619, -2.805, -2.296], [0.0, -11.219, -2.296], [0.0, 0.0, -2.296], [-1.619, -8.415, -0.316], [-3.239, -5.61, -0.316], [-4.858, -2.805, -0.316], [1.619, -8.415, -0.316], [0.0, -5.61, -0.316], [-1.619, -2.805, -0.316], [0.0, -11.219, -0.316], [0.0, 0.0, -0.316], [-3.239, -9.35, 0.316], [1.619, -6.545, 0.316], [0.0, -3.74, 0.316], [0.0, -9.35, 0.316], [-1.619, -6.545, 0.316], [-3.239, -3.74, 0.316], [-4.858, -0.935, 0.316], [-1.619, -0.935, 0.316], [-3.239, -9.35, 2.296], [1.619, -6.545, 2.296], [0.0, -3.74, 2.296], [0.0, -9.35, 2.296], [-1.619, -6.545, 2.296], [-3.239, -3.74, 2.296], [-4.858, -0.935, 2.296], [-1.619, -0.935, 2.296], [-1.619, -8.415, 2.929], [-3.239, -5.61, 2.929], [-4.858, -2.805, 2.929], [1.619, -8.415, 2.929], [0.0, -5.61, 2.929], [-1.619, -2.805, 2.929], [0.0, -11.219, 2.929], [0.0, 0.0, 2.929], [-1.631, -8.414, 4.904], [-3.249, -5.611, 4.922], [-4.861, -2.816, 4.923], [1.608, -8.399, 4.904], [-0.002, -5.611, 4.916], [-1.616, -2.81, 4.922], [0.004, -11.239, 4.914], [-0.021, -0.011, 4.923], [-3.256, -9.344, 5.499], [1.61, -6.541, 5.554], [-0.004, -3.749, 5.542], [-0.006, -9.356, 5.483], [-1.623, -6.544, 5.522], [-3.234, -3.742, 5.536], [-4.866, -0.939, 5.514], [-1.63, -0.954, 5.568], [-0.018, -9.367, 7.449], [-3.22, -3.742, 7.53], [-3.279, -9.334, 7.475], [-4.877, -0.934, 7.502], [-1.623, -6.547, 7.506], [1.598, -6.547, 7.552], [-1.642, -0.981, 7.584], [-0.001, -3.764, 7.538], [-0.028, -5.624, 8.178], [-1.603, -2.866, 8.202], [-3.237, -5.619, 8.124], [-3.247, -11.189, 8.068], [-4.854, -2.81, 8.113], [-1.627, -8.437, 8.088], [-0.036, -11.192, 8.124], [1.566, -8.445, 8.133], [-3.228, -5.609, 10.116], [-1.629, -8.481, 10.025], [-0.017, -11.202, 10.118], [-4.836, -2.769, 10.074], [-1.541, -2.869, 10.282], [-3.293, -11.158, 10.071], [0.142, -3.799, 10.92], [1.512, -8.447, 10.111], [1.63, -6.58, 10.588], [-0.044, -5.651, 10.202], [-1.644, -0.946, 10.423], [-1.648, -6.649, 10.753], [-4.904, -0.913, 10.664], [-3.294, -9.293, 10.731], [-3.226, -3.742, 10.846], [-0.074, -9.339, 11.025], [-2.832, -7.79, 12.973], [-5.047, -0.261, 13.197], [-4.577, -4.131, 13.065], [-0.573, -9.171, 13.535], [0.172, -6.985, 14.832], [-3.881, -6.109, 14.804], [1.226, -10.554, 14.79], [-5.02, -2.21, 14.889], [-1.035, -3.11, 14.862], [-2.83, -9.741, 14.952], [-0.377, -9.143, 16.354], [-2.577, -1.471, 16.202], [-1.429, -5.408, 16.196], [-5.004, -0.272, 16.72], [-3.902, -4.076, 16.629], [-2.83, -7.732, 16.686], [2.299, -10.331, 17.282], [0.134, -2.912, 17.236], [1.235, -6.611, 17.258], [0.66, -8.768, 18.678], [-1.528, -1.326, 18.579], [-0.449, -5.042, 18.59], [-1.956, -9.493, 18.661], [-4.093, -2.071, 18.597], [-3.034, -5.665, 18.619], [2.299, -10.381, 20.051], [0.135, -2.844, 20.018], [1.226, -6.544, 20.041], [-5.018, -0.32, 20.498], [-3.935, -4.015, 20.519], [-2.848, -7.792, 20.518], [-0.439, -9.15, 21.011], [-2.611, -1.662, 20.955], [-1.507, -5.41, 20.974], [-2.782, -9.765, 22.405], [-4.968, -2.231, 22.389], [-3.806, -6.02, 22.391], [1.21, -10.652, 22.468], [-0.945, -3.163, 22.396], [0.15, -6.928, 22.41], [-0.418, -9.094, 23.882], [-2.622, -1.712, 23.761], [-1.478, -5.365, 23.749], [-5.08, -0.238, 24.299], [-4.018, -4.051, 24.218], [-2.846, -7.799, 24.286], [2.229, -10.148, 24.894], [0.028, -2.845, 24.835], [1.195, -6.573, 24.766]]}}], "notes_on_the_results": {"notes": ["at electron barriers under 0.37 eV the Fermi level is inside r²SCAN's own conduction band, whose electrons may hold the barrier up", "the search could add or remove atoms at the chemical potentials given, as if from a reservoir, and the interface energy includes what that gained; had the two crystals been their only source, with pure elements left over, the same cells would give 1.36 J/m², or less if those elements reacted in turn"]}, "run_times": ["structure search with the learned potential PET-MAD, 2 runs (190 to 203 atoms): 1,008 to 1,142 s each on 16 vCPUs (AMD EPYC).", "r²SCAN relaxation in our DFT code, 2 runs (190 to 203 atoms): 220 to 494 s each on 16 vCPUs (AMD EPYC).", "r²SCAN single point in our DFT code (190 atoms): 256 s on 60 vCPUs (AMD EPYC).", "r²SCAN single point in our DFT code (203 atoms): 199 s on 16 vCPUs (AMD EPYC)."]}